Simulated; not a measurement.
{"formula": "Zr3ZnN", "space_group": "Pm-3m", "property": "relaxed structure and formation energy", "method": {"name": "r²SCAN", "program": "dft", "known_error": "On compounds other than oxides and halides in our tests, it missed measured formation enthalpies by 0.06 eV per atom and volumes by 1.6% on average. Its competing phases and elements may have used any of our builds. Put on one zero, their energies agreed within 0.13 meV per atom in nine of ten, but about one magnetic run in fifty ended in another state."}, "notes": ["A learned potential took the relaxation's first steps, and DFT finished it. No distortion of lower symmetry was looked for, except any that an order of spins or orbitals brings, so the crystal may be unstable against one.", "The hull is built from a list of measured and predicted phases of these elements, in the same method. Most of those were relaxed by a learned potential and then loosely by DFT, which in a few left the potential's cell as it was.", "In our tests the cohesive energies of 22 transition metals missed by 0.4 eV per atom on average, and a compound carries its elements' errors in proportion.", "The states at the Fermi level are averaged over about 0.1 eV.", "The formation energy is relative to ω-Zr (lower in r²SCAN than its usual form), hcp Zn and N₂ molecules."], "values": {"formation_energy_eV_per_atom": -0.904, "energy_above_hull_meV_per_atom": 108, "cohesive_energy_eV_per_atom": 5.57, "band_gap_eV": 0.0, "states_at_fermi_level_per_eV_per_atom": 0.45, "unenhanced_sommerfeld_coefficient_mJ_per_K2_per_mol_of_atoms": 1.05, "density_g_per_cm3": 6.72, "volume_Å3_per_atom": 17.44, "magnetic_order": "none", "dimensions_of_bonding": 3, "is_polar": false, "nearest_neighbours_Å": {"Zr–N": 2.22, "Zr–Zn": 3.14}, "neighbours": {"Zr": "2 N at 2.22 Å (180° apart), 8 Zr at 3.14 Å and 4 Zn at 3.14 Å", "Zn": "12 Zr at 3.14 Å [cuboctahedron]", "N": "6 Zr at 2.22 Å [NZr₆ octahedron]"}, "lowest_mixture_of_other_formulas": [{"formula": "Zr2N", "space_group": "P4_2/mnm", "share_of_atoms": 0.6, "formation_energy_eV_per_atom": -1.38, "structure_is_from": "the Materials Project"}, {"formula": "ZrZn", "space_group": "Pm-3m", "share_of_atoms": 0.4, "formation_energy_eV_per_atom": -0.322, "structure_is_from": "the Materials Project"}], "energy_above_that_mixture_meV_per_atom": 53}, "structure": {"cell": {"a": 4.434}, "sites": [["Zr", "3c", 0, 0.5, 0.5], ["Zn", "1a", 0, 0, 0], ["N", "1b", 0.5, 0.5, 0.5]], "relaxed_in": "r²SCAN", "before_relaxation": {"source": "a calculated one from the Alexandria database", "space_group": "Pm-3m", "cell": {"a": 4.463}, "sites": [["Zr", "3c", 0, 0.5, 0.5], ["Zn", "1a", 0, 0, 0], ["N", "1b", 0.5, 0.5, 0.5]]}}, "notes_on_the_results": {"notes": ["The crystal lies 108 meV per atom above another structure of this formula, one from the Materials Project in space group Cmcm. That structure has a formation energy of −1.012 eV per atom and 17.1 Å³ per atom, and is listed with 10 atoms in its primitive cell. On its own mesh of k-points, that structure's gap is zero in r²SCAN.", "No lower state came from starting with parallel spins. The first, coarse run had moments, which died in the relaxation."]}, "run_times": {"relaxation_and_ground_state": ["The learned potential PET-MAD, first guess at the structure, which DFT may not use (5 atoms): 12 s on 4 vCPUs (AMD EPYC).", "r²SCAN single point, 5 runs (5 atoms): from 6 s (5×5×5 k-mesh, spin-polarised) to 9 s (11×11×11 k-mesh) on 4 vCPUs (AMD EPYC), summing to 38 s.", "r²SCAN relaxation, 2 runs (5 atoms, 500 k-points, spin-polarised, 4 steps): 12 s each on 4 vCPUs (AMD EPYC).", "r²SCAN single point with band energies (5 atoms, 500 k-points, bands at 118 k-points): 11 s on 4 vCPUs (AMD EPYC).", "Together these used 5.7 vCPU-minutes."]}}